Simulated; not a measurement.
{"formula": "CoSeCl", "space_group": "P3m1", "property": "effective masses", "method": {"name": "r²SCAN+rVV10 without spin–orbit coupling or phonons, as the bare bands' conductivity masses, averaged over each edge's carriers at 300 K", "program": "The DFT code and BoltzTraP2 26.3.1"}, "notes": ["A carrier's mass is the harmonic mean over directions.", "The distance to the next band is the least at one k-point, among the states within 0.1 eV of the edge.", "Coordinates of k are in the reciprocal axes of the conventional cell.", "The remaining notes are on the crystal's structure and ground state.", "The gap in r²SCAN+rVV10 is typically 20 to 30% too narrow, by our tests."], "caution": "Some of these results are doubtful; see the notes after them.", "structure": {"cell": {"a": 3.346, "c": 5.863}, "sites": [["Co", "1a", 0, 0, 0], ["Se", "1b", "1/3", "2/3", 0.2176], ["Cl", "1c", "2/3", "1/3", 0.7694]], "relaxed_in": "r²SCAN+rVV10", "starting_structure": "a calculated one from the Alexandria database"}, "values": {"electron_mass_mₑ": 1.3, "electron_masses_by_direction_mₑ": {"in the ab plane": 1.2, "along c": 1.8}, "electron_density_of_states_mass_mₑ": 4.8, "effective_density_of_conduction_states_at_300_K_per_cm3": 2.7e+20, "conduction_bottom_at": "near k = (0.27, 0.27, 0)", "distance_to_the_next_conduction_band_eV": 0.25, "hole_mass_mₑ": 3.2, "hole_masses_by_direction_mₑ": {"in the ab plane": 2.8, "along c": 4.2}, "hole_density_of_states_mass_mₑ": 12, "effective_density_of_valence_states_at_300_K_per_cm3": 1.1e+21, "valence_top_at": "near k = (0, 0.18, 0.38)", "distance_to_the_next_valence_band_eV": 0.25}, "ground_state": {"method": "r²SCAN+rVV10", "program": "dft", "energy_above_hull_meV_per_atom": 73, "magnetic_order": "none"}, "notes_on_the_results": {"notes": ["HSE06 puts the valence top near k = (0.12, 0, 0), so the holes' masses may differ from these.", "The gap of these bands, 1.30 eV, is well under HSE06's with spin–orbit coupling, 2.36, but HSE06 can overstate the gaps of such compounds, so either may be the nearer."], "on_the_method": {"known_error": "We have no test on bands as narrow as its holes', whose masses depend strongly on the functional, and whose real carriers often hop as small polarons."}}, "run_times": {"this_property": ["r²SCAN+rVV10 single point with band energies, 6 runs (3 atoms, 196 k-points): from 5 s (bands at 2 k-points) to 12 s (bands at 320 k-points) on 4 vCPUs (Intel Xeon), summing to 54 s.", "BoltzTraP2, band interpolation and Boltzmann transport (3 atoms, 5 bands, 618 irreducible k-points): 15 s on 4 vCPUs (AMD EPYC).", "Together these used 4.6 vCPU-minutes."]}}